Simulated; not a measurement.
{"formula": "VPd5Pt5", "space_group": "P1", "property": "orbital make-up of the electronic states", "method": {"name": "r²SCAN, with Löwdin's projections of the states", "program": "our DFT code", "known_error": "In our tests on 61 crystals, our DFT code and VASP agreed within 0.05 eV on a centre and 1 point on a share nine times in ten, but another choice of orbitals often changes a share by 10 to 60% of itself, and typically moves a centre by 0.1 eV, or by 0.3 for an early metal's d and 0.7 for a metal's p."}, "notes": ["Our DFT code projects the states on free atoms' orbitals, made orthogonal by Löwdin's method, and our own script averages over energy, so counts and shares are approximate.", "A shell's centre is the mean energy of the middle 80% of its filled states, over all its element's atoms, and its marks are the means around their 10% and 90% points. Its count includes its share of the bonds, so a formally empty shell has one too.", "Energies are from the Fermi level, and states are counted down to −12 eV, or −17 for V 3d. A shell may have gaps between its marks, so its centre is a mean and needn't be a level. Weight in a distant band can pull a mark far out, and the centre too.", "Densities of states are of both spins, and are converged to about 5%, except beside narrow peaks and in dips. Those at the Fermi level are averaged over about 0.1 eV, so beside a steep edge they take in its tail.", "The rest of the states lies in shells that aren't named, such as most elements' outer s, or in no orbital, as between the atoms. Most metals' empty p shells aren't projected on, so their neighbours' counts and shares take in part of that weight.", "These states are calculated without spin–orbit coupling, which would split Pt 5d.", "The remaining notes are on the crystal's structure and ground state.", "r²SCAN can give a metal moments that are too large, or that the real one lacks, and can choose the wrong order."], "values": {"filled_shells": {"V 3d": {"electrons_per_atom": 3.6, "centre_eV": -2.24, "lower_mark_eV": -5.0, "upper_mark_eV": -0.4}, "Pd 4d": {"electrons_per_atom": 9.2, "centre_eV": -2.95, "lower_mark_eV": -5.3, "upper_mark_eV": -0.7}, "Pt 5d": {"electrons_per_atom": 8.9, "centre_eV": -3.31, "lower_mark_eV": -5.7, "upper_mark_eV": -0.7}}, "states_at_the_fermi_level_per_eV_per_atom": 1.02, "mean_states_per_eV_per_atom_in_ranges_from_the_fermi_level": {"−1.5 to 0 eV": 1.32, "−0.3 to 0 eV": 1.31, "0 to 0.3 eV": 0.89, "0 to 1.5 eV": 0.69}, "shares_at_the_fermi_level_percent": {"Pt 5d": 46, "Pd 4d": 36, "V 3d": 11, "the rest": 8}, "states_at_the_fermi_level_per_eV_per_atom_of_its_element": {"V 3d": 1.25, "Pd 4d": 0.8, "Pt 5d": 1.02}}, "structure": {"cell": {"a": 4.778, "b": 4.783, "c": 7.311, "alpha": 90.04, "beta": 83.82, "gamma": 80.51}, "sites": [["V", "1a", 0, 0, 0], ["Pd", "1a", 0.0984, 0.7998, 0.6374], ["Pd", "1a", 0.1879, 0.6305, 0.2603], ["Pd", "1a", 0.2788, 0.4362, 0.9029], ["Pd", "1a", 0.5534, 0.8901, 0.8177], ["Pd", "1a", 0.7432, 0.532, 0.0812], ["Pt", "1a", 0.3751, 0.2555, 0.5383], ["Pt", "1a", 0.4617, 0.0756, 0.1704], ["Pt", "1a", 0.6438, 0.7128, 0.4494], ["Pt", "1a", 0.8325, 0.3356, 0.7263], ["Pt", "1a", 0.9166, 0.169, 0.352]], "relaxed_in": "r²SCAN", "starting_structure": "a calculated one from the Alexandria database"}, "ground_state": {"method": "r²SCAN", "program": "our DFT code", "energy_above_hull_meV_per_atom": 45, "magnetic_order": "ferrimagnetic"}, "notes_on_the_results": {"notes": ["Within 1.5 eV of the Fermi level the density of states, per eV and atom and averaged over about 0.1 eV, is highest (1.48) at −0.30 eV. Within 1.5 eV of the Fermi level it is lowest (0.47) at the upper end of that range."]}, "run_times": {"this_property": ["Our DFT code, r²SCAN single point with density of states (11 atoms, 320 k-points, 1,764-point k-mesh for the density of states, spin-polarised): 4.3 min on 16 vCPUs (AMD EPYC)."]}}